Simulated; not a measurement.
{"material": "amorphous SiO₂/largely crystalline HfO₂ with an oxide layer of 75% Ge and 25% Pm", "family": "dipole layers between amorphous silica and largely crystalline hafnia", "design": {"dopant": "Ge", "codopant": "Pm", "share": 25}, "added_cations_1e14_per_cm2": {"Ge": 5.44, "Pm": 1.81}, "method": "Learned potentials made this structure. NEP89 quenched the two films, and PET-MAD relaxed them, and then, with every mass set to 25 u, melted the middle of the stack at 5000 K, held it at 3200 K for 4.5 ps, cooled it to 1400 K in 9 ps and then to 100 K, and relaxed it. r²SCAN in our DFT code at 500 eV (PAW, Γ point, dipole correction) then relaxed it for up to 12 steps, towards 0.12 eV/Å. Atoms tagged 0 stayed where the potentials put them, and those tagged 2 moved as one body. The undoped stacks' and crystalline oxides' values were calculated beforehand in our DFT code, with the same PAW files. A threshold shift is the vacuum step of a blank, which is the same stack with a layer of HfO₂, less this stack's. The learned potential is poor for open 4f shells, so it melted La in place of Pm, and only the DFT relaxation tells the two apart. There Pm is trivalent, with its 4f electrons held in the core, so their levels are left out of the gap.", "check_against_measurements": "This method missed its check: for six elements, differences between mean shifts were 0.32 V off, where 0.25 was allowed and predicting no change gives 0.44. That supports a large change's direction, and not its size. The other quantities are unchecked. No measured shift was compared for Ge. No measured shift was compared for Pm.", "limits": "There is no silicon channel, gate metal or fixed charge, and the layer was put at the interface by hand. The potentials have no explicit long-range electrostatics. PET-MAD's energies favour large dipoles more than r²SCAN's do, so it probably exaggerates differences between layers. The slab's free faces can set its gap. The melt's height is fixed by an assumed volume for each oxide, which the added thickness mostly repeats.", "note": "This is one small glass. Its step scatters from glass to glass by 0.6 to 1.2 V, depending on the layer, so only the mean of many is a prediction. A state's shares are as our DFT code divides it among the atoms, and another division would give other shares.", "caution": "Some of these results are doubtful; see the notes after them.", "zero_of_the_shifts": "The blank only adds HfO₂ to HfO₂, which should shift nothing, yet its vacuum step lies 0.26 ± 0.05 V from that of the stack with no layer, for an unknown cause. So the zero of these shifts is unsure by about that much, and those from the blank were mostly more negative than the measured ones. This layer's mean shift is negative from the blank and positive from the stack with no layer, so the calculation doesn't show which way it moves a threshold.", "threshold_shift_of_all_cells_V": {"mean": -0.128, "standard_error": 0.075, "cells": 126, "mean_from_the_stack_with_no_layer": 0.147}, "r2SCAN": {"vacuum_step_hafnia_less_silica_eV": -1.436, "slab_gap_eV": 3.732, "highest_filled_state_shares": {"O": 0.95, "Si": 0.0, "Hf": 0.05, "Ge": 0.0, "Pm": 0.0}, "lowest_empty_state_shares": {"O": 0.61, "Si": 0.03, "Hf": 0.08, "Ge": 0.25, "Pm": 0.03}, "threshold_shift_V": 0.688, "largest_force_left_eV_per_angstrom": 0.096, "dopants": {"Ge": {"effective_coordination_number": 4.09, "oxygen_bond_angstrom": 1.772, "share_of_its_oxygens_on_Si": 0.23, "share_of_its_oxygens_on_Hf": 0.64}, "Pm": {"effective_coordination_number": 4.78, "oxygen_bond_angstrom": 2.323, "share_of_its_oxygens_on_Si": 0.55, "share_of_its_oxygens_on_Hf": 0.55}}, "Si_O_Si_bridges": 43, "oxygens_on_one_Si": 11, "O_O_bonds": 0}, "structure_from_the_learned_potentials": {"cell_angstrom": [10.5, 10.5, 29.0], "elements": "O Si Si O Si Si O O O O O O O O Si Si O Si O O Si O Si O O O O O O O O O Si Si Si Si O Si O O O O O O O O O Si Si Si O O Si O Si Si Si O O Si O Si O O O O O O O O Si O O O O Hf O Hf Hf O O Hf O O Hf O O O O O O O O O Hf O O O O Hf Hf O Hf Hf Hf O O Hf O Hf O O Hf Hf Hf O Hf O Hf Hf O Hf O O O O O O O O O O O O Hf O O Hf O O Hf Hf O O O O Ge Ge Ge O O O O O Ge Ge O O O Ge O O O Pm Pm O O", "tags": "00111101010010011110101010000111100000111001111110000100010111100000100121211221211121122222111212121221122221222221121211111112212111122221121211111111111111111111111", "positions_angstrom": [[3.792, 8.636, 7.66], [7.759, 6.128, 5.927], [9.864, 1.218, 9.481], [6.798, 1.277, 12.343], [0.084, 8.736, 8.959], [2.093, 9.631, 11.079], [2.529, 9.743, 5.731], [4.007, 5.137, 9.825], [0.84, 8.974, 7.534], [9.693, 7.389, 8.951], [9.82, 1.981, 8.062], [0.315, 0.647, 6.042], [1.158, 8.671, 10.178], [5.934, 2.507, 5.636], [5.158, 8.145, 8.401], [7.457, 2.287, 11.223], [9.178, 5.925, 12.318], [3.148, 1.301, 9.055], [2.643, 2.274, 12.254], [5.305, 6.587, 8.019], [1.168, 1.697, 11.909], [7.894, 6.068, 7.538], [5.314, 5.208, 12.421], [7.062, 10.428, 5.59], [6.324, 2.555, 10.075], [6.581, 5.103, 5.478], [7.075, 1.338, 7.788], [5.059, 8.904, 5.353], [7.426, 7.683, 5.518], [4.946, 8.12, 10.023], [3.043, 8.606, 11.873], [6.365, 10.444, 9.978], [8.18, 5.12, 11.4], [0.003, 4.905, 6.066], [1.467, 10.311, 6.815], [2.9, 5.617, 5.86], [6.392, 8.9, 7.658], [5.436, 4.038, 5.944], [4.346, 3.955, 11.917], [4.518, 6.62, 12.369], [8.612, 1.491, 10.45], [0.161, 3.307, 5.912], [8.515, 2.015, 5.74], [6.623, 5.576, 11.558], [1.241, 0.042, 12.149], [0.634, 1.758, 10.358], [2.995, 2.789, 9.661], [0.906, 8.271, 15.279], [6.091, 1.293, 9.051], [7.073, 1.446, 6.17], [10.377, 5.223, 7.664], [4.625, 1.343, 8.368], [3.629, 8.592, 6.024], [8.661, 5.095, 9.839], [6.535, 8.962, 6.019], [9.963, 1.967, 6.442], [4.356, 5.309, 8.283], [1.831, 4.691, 11.289], [9.2, 5.596, 5.344], [3.155, 4.029, 10.703], [3.029, 0.145, 10.203], [4.539, 8.064, 11.605], [9.769, 10.118, 9.231], [1.372, 5.433, 5.392], [4.016, 4.548, 5.273], [2.956, 5.472, 7.485], [5.168, 4.098, 7.559], [2.117, 0.875, 7.889], [0.195, 2.326, 13.034], [3.246, 7.139, 5.452], [9.157, 5.873, 8.517], [8.075, 3.572, 11.922], [4.222, 7.479, 23.727], [8.712, 0.244, 14.858], [0.725, 10.293, 23.682], [9.186, 5.694, 19.698], [4.213, 8.998, 20.088], [0.724, 3.673, 22.192], [4.225, 8.925, 22.205], [3.103, 1.212, 14.736], [5.976, 5.088, 21.711], [2.987, 10.417, 19.292], [7.818, 4.056, 20.118], [9.801, 1.162, 19.289], [4.223, 3.672, 22.195], [4.312, 5.835, 16.233], [0.744, 6.412, 19.852], [5.976, 10.338, 21.721], [0.723, 5.039, 23.668], [7.722, 10.292, 23.682], [7.726, 5.04, 23.668], [2.474, 5.087, 21.712], [4.526, 8.321, 15.036], [2.127, 6.742, 17.874], [4.016, 2.747, 18.066], [7.721, 2.235, 23.723], [7.959, 3.644, 15.801], [7.721, 7.48, 23.726], [5.55, 9.105, 12.35], [5.973, 6.335, 23.298], [9.172, 9.777, 19.232], [4.222, 2.233, 23.726], [0.724, 8.926, 22.208], [6.092, 4.348, 15.91], [3.854, 10.056, 15.697], [2.475, 2.558, 21.91], [9.474, 7.812, 21.916], [7.724, 8.926, 22.206], [9.473, 10.339, 21.726], [5.999, 4.821, 19.646], [5.973, 7.812, 21.915], [2.473, 10.339, 21.723], [9.473, 6.333, 23.298], [9.472, 1.091, 23.307], [2.473, 6.334, 23.298], [0.912, 9.246, 19.461], [2.528, 5.381, 19.576], [0.724, 2.235, 23.722], [0.384, 2.6, 18.672], [5.973, 1.087, 23.304], [4.524, 6.33, 19.539], [2.337, 5.471, 16.181], [0.325, 8.346, 16.782], [4.095, 3.809, 19.938], [2.121, 1.673, 18.493], [3.126, 9.756, 17.467], [5.737, 8.237, 17.51], [9.473, 2.56, 21.912], [4.228, 10.291, 23.679], [5.814, 3.878, 17.902], [4.225, 5.038, 23.668], [7.23, 6.428, 19.444], [0.158, 5.054, 15.591], [8.205, 10.154, 17.554], [5.84, 7.999, 19.435], [9.474, 5.087, 21.71], [5.972, 2.559, 21.911], [7.722, 3.674, 22.193], [2.474, 7.813, 21.915], [0.913, 3.878, 20.099], [3.751, 2.931, 13.919], [2.474, 1.09, 23.305], [7.521, 9.069, 20.085], [0.724, 7.479, 23.726], [9.435, 7.651, 18.808], [4.464, 3.02, 15.966], [0.721, 7.72, 18.471], [9.524, 4.042, 16.397], [7.36, 10.178, 16.06], [5.776, 0.338, 15.943], [1.727, 6.931, 14.883], [7.366, 8.661, 15.066], [10.428, 2.507, 16.634], [1.839, 9.561, 15.038], [6.757, 10.14, 11.673], [5.427, 7.271, 16.073], [8.258, 9.362, 12.243], [6.78, 6.205, 15.866], [4.539, 1.116, 18.954], [8.631, 9.169, 13.946], [10.171, 8.369, 14.15], [5.489, 4.464, 13.889], [2.442, 4.205, 17.839], [0.687, 5.365, 13.097], [0.605, 1.081, 14.9], [9.629, 4.48, 18.13], [2.455, 4.223, 14.507]]}, "structure_after_r2SCAN": {"cell_angstrom": [10.5, 10.5, 29.0], "elements": "O Si Si O Si Si O O O O O O O O Si Si O Si O O Si O Si O O O O O O O O O Si Si Si Si O Si O O O O O O O O O Si Si Si O O Si O Si Si Si O O Si O Si O O O O O O O O Si O O O O Hf O Hf Hf O O Hf O O Hf O O O O O O O O O Hf O O O O Hf Hf O Hf Hf Hf O O Hf O Hf O O Hf Hf Hf O Hf O Hf Hf O Hf O O O O O O O O O O O O Hf O O Hf O O Hf Hf O O O O Ge Ge Ge O O O O O Ge Ge O O O Ge O O O Pm Pm O O", "tags": "00111101010010011110101010000111100000111001111110000100010111100000100121211221211121122222111212121221122221222221121211111112212111122221121211111111111111111111111", "positions_angstrom": [[3.792, 8.636, 7.66], [7.759, 6.128, 5.927], [9.836, 1.217, 9.465], [6.816, 1.267, 12.321], [0.077, 8.754, 8.961], [2.123, 9.732, 11.069], [2.529, 9.743, 5.731], [4.011, 5.128, 9.818], [0.84, 8.974, 7.534], [9.706, 7.391, 8.973], [9.82, 1.981, 8.062], [0.315, 0.647, 6.042], [1.151, 8.782, 10.193], [5.934, 2.507, 5.636], [5.158, 8.145, 8.401], [7.449, 2.311, 11.219], [9.23, 5.926, 12.29], [3.145, 1.356, 9.015], [2.697, 2.513, 11.919], [5.305, 6.587, 8.019], [1.215, 1.84, 11.787], [7.894, 6.068, 7.538], [5.379, 5.295, 12.248], [7.062, 10.428, 5.59], [6.321, 2.561, 10.066], [6.581, 5.103, 5.478], [7.075, 1.338, 7.788], [5.059, 8.904, 5.353], [7.426, 7.683, 5.518], [4.947, 8.17, 10.009], [3.064, 8.7, 11.869], [6.384, 10.45, 9.922], [8.224, 5.137, 11.372], [0.003, 4.905, 6.066], [1.467, 10.311, 6.815], [2.9, 5.617, 5.86], [6.392, 8.9, 7.658], [5.436, 4.038, 5.944], [4.434, 4.006, 11.819], [4.545, 6.676, 12.296], [8.624, 1.528, 10.464], [0.161, 3.307, 5.912], [8.515, 2.015, 5.74], [6.688, 5.693, 11.41], [1.328, 0.204, 12.14], [0.629, 1.783, 10.277], [2.949, 2.878, 9.479], [1.07, 8.388, 14.968], [6.085, 1.307, 9.038], [7.073, 1.446, 6.17], [10.377, 5.223, 7.664], [4.625, 1.343, 8.368], [3.629, 8.592, 6.024], [8.721, 5.048, 9.821], [6.535, 8.962, 6.019], [9.963, 1.967, 6.442], [4.356, 5.309, 8.283], [1.842, 4.814, 11.2], [9.2, 5.596, 5.344], [3.118, 3.981, 10.69], [3.066, 0.229, 10.198], [4.553, 8.137, 11.583], [9.728, 10.122, 9.209], [1.372, 5.433, 5.392], [4.016, 4.548, 5.273], [2.956, 5.472, 7.485], [5.168, 4.098, 7.559], [2.117, 0.875, 7.889], [0.328, 2.482, 12.958], [3.246, 7.139, 5.452], [9.157, 5.873, 8.517], [8.007, 3.613, 11.93], [4.332, 7.684, 23.387], [8.957, 0.245, 14.551], [0.834, 10.498, 23.342], [9.303, 5.875, 19.352], [4.325, 9.173, 19.748], [0.834, 3.878, 21.852], [4.334, 9.13, 21.865], [3.16, 1.361, 14.423], [6.086, 5.293, 21.371], [3.107, 10.58, 18.95], [7.943, 4.253, 19.78], [9.964, 1.34, 18.921], [4.333, 3.877, 21.855], [4.474, 5.969, 16.023], [0.849, 6.604, 19.525], [6.086, 10.543, 21.381], [0.833, 5.243, 23.327], [7.831, 10.497, 23.342], [7.836, 5.244, 23.328], [2.584, 5.292, 21.372], [4.638, 8.412, 14.77], [2.251, 6.93, 17.557], [4.129, 2.904, 17.803], [7.831, 2.44, 23.383], [8.117, 3.778, 15.502], [7.831, 7.684, 23.386], [5.59, 9.161, 12.31], [6.083, 6.539, 22.957], [9.292, 9.966, 18.898], [4.332, 2.438, 23.386], [0.834, 9.131, 21.868], [6.254, 4.466, 15.673], [3.989, 10.191, 15.335], [2.584, 2.763, 21.57], [9.584, 8.017, 21.576], [7.834, 9.13, 21.866], [9.582, 10.543, 21.386], [6.121, 5.013, 19.32], [6.083, 8.016, 21.574], [2.583, 10.544, 21.383], [9.583, 6.538, 22.958], [9.582, 1.296, 22.966], [2.583, 6.539, 22.957], [1.042, 9.428, 19.107], [2.646, 5.584, 19.257], [0.834, 2.44, 23.382], [0.529, 2.795, 18.332], [6.083, 1.292, 22.964], [4.646, 6.517, 19.195], [2.507, 5.617, 15.905], [0.443, 8.501, 16.445], [4.21, 4.006, 19.627], [2.252, 1.835, 18.159], [3.306, 9.944, 17.116], [5.911, 8.43, 17.195], [9.582, 2.764, 21.572], [4.338, 10.496, 23.339], [5.962, 3.972, 17.634], [4.334, 5.243, 23.328], [7.35, 6.614, 19.105], [0.283, 5.273, 15.288], [8.341, 10.356, 17.216], [5.97, 8.19, 19.12], [9.584, 5.292, 21.37], [6.082, 2.764, 21.571], [7.832, 3.879, 21.853], [2.584, 8.018, 21.575], [1.019, 4.068, 19.77], [3.859, 3.094, 13.735], [2.583, 1.294, 22.965], [7.64, 9.269, 19.747], [0.834, 7.684, 23.386], [9.541, 7.839, 18.466], [4.562, 3.156, 15.718], [0.827, 7.894, 18.138], [9.684, 4.205, 16.055], [7.511, 10.278, 15.72], [5.936, 0.453, 15.523], [1.931, 7.076, 14.597], [7.533, 8.721, 14.802], [10.616, 2.685, 16.281], [1.967, 9.694, 14.729], [6.805, 10.154, 11.591], [5.581, 7.403, 15.808], [8.334, 9.35, 12.004], [6.931, 6.316, 15.653], [4.661, 1.285, 18.691], [8.815, 9.159, 13.674], [10.354, 8.342, 13.81], [5.617, 4.575, 13.713], [2.541, 4.369, 17.552], [0.812, 5.63, 12.944], [0.718, 1.162, 14.689], [9.771, 4.65, 17.787], [2.562, 4.407, 14.235]]}, "notes_on_the_results": {"known_limit": "Where our DFT code holds a lanthanide's 4f shell in the core, it uses pslibrary's PAW files with an added f projector. That projector was set by agreement with VASP, so a repeat in VASP isn't wholly independent. "}, "run_times": ["melt and quench of 2 cells with the learned potential PET-MAD, 64 runs (167 atoms): 2,065 to 4,726 s each on 4 vCPUs (AMD EPYC, Intel Xeon).", "r²SCAN relaxation in our DFT code, 127 runs (167 atoms): 105 to 1,175 s each on 16 vCPUs (AMD EPYC, Intel Xeon).", "HSE06 single point in our DFT code, 4 runs (167 atoms): 451 to 855 s each on 16 vCPUs (AMD EPYC)."]}